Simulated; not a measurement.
{"series": "The ions of TiHX3, in the gas", "what_changes": "the ligand X", "about": "These values are gathered from the members' own records, and the series may have further members that aren't given here. A pair of members is compared in the methods that have both. The methods disagree on it if two put it in opposite orders, each by more than any stated margin, and it's otherwise too close to tell if one is within that margin. Signs are counted likewise. A percentage is null where the mean size is within the margin. Agreement between methods doesn't show that they're right.", "quantities": [{"quantity": "the vertical ionisation energy, in eV", "methods_and_checks": ["Single points in PySCF, in a triple-zeta basis with diffuse functions (quadruple zeta for CCSD(T)), on ωB97X-D3(BJ) structures, with a shared spin–orbit shift and, unless the value is vertical, zero-point energy. A member may never have been made. The check that follows covers only the members that are marked as within it. On 24 measured vertical ionisation energies of transition metals' compounds (d⁰ and d¹⁰ halides and oxides, metallocenes and two carbonyls), ωB97M-V is off by a mean of 0.22 eV (2.3%), which passes the limit of 5% that was set beforehand, as do its trends."], "members": [{"member": "TiH(iPr)3 (X = iPr, isopropyl)", "note": "In the reference determinant of B2GP-PLYP-D3(BJ), TiH(iPr)3⁺ at the neutral's structure is a mixture of spins (⟨S²⟩ is 0.99, against 0.75 for a pure doublet), which makes B2GP-PLYP-D3(BJ) less sure.", "ωB97M-V": 8.31, "PBE0-D3(BJ)": 7.99, "r²SCAN-D4": 7.75, "B2GP-PLYP-D3(BJ)": 8.44}, {"member": "TiH(vinyl)3 (X = vinyl, vinyl)", "note": "TiH(vinyl)3 has 3 further Ti–C contacts at a bonding distance (2.35 Å) and 3 further Ti–H contacts at a bonding distance (2.07 Å).", "ωB97M-V": 9.22, "PBE0-D3(BJ)": 9.01, "r²SCAN-D4": 8.77, "B2GP-PLYP-D3(BJ)": 9.08, "CCSD(T)": 9.21}, {"member": "TiHF3 (X = F)", "ωB97M-V": 12.6, "PBE0-D3(BJ)": 12.29, "r²SCAN-D4": 12.09, "B2GP-PLYP-D3(BJ)": 12.28, "CCSD(T)": 12.42}, {"member": "TiHCl3 (X = Cl)", "ωB97M-V": 11.96, "PBE0-D3(BJ)": 11.58, "r²SCAN-D4": 11.38, "B2GP-PLYP-D3(BJ)": 11.85, "CCSD(T)": 11.98}, {"member": "TiH(NHMe)3 (X = NHMe, methylamido)", "ωB97M-V": 8.68, "PBE0-D3(BJ)": 8.32, "r²SCAN-D4": 8.02, "B2GP-PLYP-D3(BJ)": 8.65, "CCSD(T)": 8.74}], "agreement": {"margin": 0.05, "all methods": {"on_each_member's_sign": {"agree": 5, "disagree": 0}, "on_each_pair's_order": {"agree": 10, "disagree": 0}}, "PBE0-D3(BJ) against ωB97M-V": {"on_each_member's_sign": {"agree": 5, "disagree": 0}, "on_each_pair's_order": {"agree": 10, "disagree": 0}, "mean_difference": -0.316, "mean_absolute_difference_as_percent_of_the_mean_size": 3.1, "mean_absolute_difference_in_changes_between_members_as_percent_of_their_mean_size": 3.3}, "r²SCAN-D4 against ωB97M-V": {"on_each_member's_sign": {"agree": 5, "disagree": 0}, "on_each_pair's_order": {"agree": 10, "disagree": 0}, "mean_difference": -0.552, "mean_absolute_difference_as_percent_of_the_mean_size": 5.4, "mean_absolute_difference_in_changes_between_members_as_percent_of_their_mean_size": 4.1}, "B2GP-PLYP-D3(BJ) against ωB97M-V": {"on_each_member's_sign": {"agree": 5, "disagree": 0}, "on_each_pair's_order": {"agree": 10, "disagree": 0}, "mean_difference": -0.094, "mean_absolute_difference_as_percent_of_the_mean_size": 1.4, "mean_absolute_difference_in_changes_between_members_as_percent_of_their_mean_size": 8.5}, "CCSD(T) against ωB97M-V": {"on_each_member's_sign": {"agree": 4, "disagree": 0}, "on_each_pair's_order": {"agree": 6, "disagree": 0}, "mean_difference": -0.0275, "mean_absolute_difference_as_percent_of_the_mean_size": 0.6, "mean_absolute_difference_in_changes_between_members_as_percent_of_their_mean_size": 5.2}}}, {"quantity": "the adiabatic ionisation energy, in eV", "methods_and_checks": ["Single points in PySCF, in a triple-zeta basis with diffuse functions (quadruple zeta for CCSD(T)), on ωB97X-D3(BJ) structures, with a shared spin–orbit shift and, unless the value is vertical, zero-point energy. A member may never have been made. Each ion has the lowest form that any start reached. Other isomers weren't searched for, and may lie lower. The check that follows covers only the members that are marked as within it. On 23 measured adiabatic ionisation energies of transition metals' compounds (small oxides, carbonyls, Cp compounds and three monofluorides), ωB97M-V is off by a mean of 0.22 eV (2.9%), which passes the limit of 5% that was set beforehand, as do its trends."], "members": [{"member": "TiH(iPr)3 (X = iPr, isopropyl)", "note": "TiH(iPr)3⁺ has 4 new Ti–H contacts at a bonding distance (2.06, 2.13, 2.15, 2.17 Å) and 1 new C–H contact at a bonding distance (1.12 Å). So this value isn't comparable with an intact ion's.", "ωB97M-V": 5.57, "PBE0-D3(BJ)": 5.52, "r²SCAN-D4": 5.7, "B2GP-PLYP-D3(BJ)": 5.75}, {"member": "TiH(vinyl)3 (X = vinyl, vinyl)", "note": "TiH(vinyl)3 has 3 further Ti–C contacts at a bonding distance (2.35 Å) and 3 further Ti–H contacts at a bonding distance (2.07 Å). TiH(vinyl)3⁺ has 2 stretched or broken Ti–H bonds (2.78, 2.80 Å) and 1 new C–H contact at a bonding distance (1.10 Å). So this value isn't comparable with an intact ion's.", "ωB97M-V": 5.57, "PBE0-D3(BJ)": 5.58, "r²SCAN-D4": 5.68, "B2GP-PLYP-D3(BJ)": 5.83, "CCSD(T)": 5.9}, {"member": "TiHF3 (X = F)", "note": "TiHF3⁺ has 1 stretched or broken Ti–H bond (2.90 Å) and 1 new F–H contact at a bonding distance (0.94 Å). So this value isn't comparable with an intact ion's.", "ωB97M-V": 9.36, "PBE0-D3(BJ)": 9.41, "r²SCAN-D4": 9.78, "B2GP-PLYP-D3(BJ)": 9.45, "CCSD(T)": 9.53}, {"member": "TiHCl3 (X = Cl)", "note": "TiHCl3⁺ has 1 stretched or broken Ti–H bond (2.97 Å) and 1 new Cl–H contact at a bonding distance (1.29 Å). So this value isn't comparable with an intact ion's.", "ωB97M-V": 8.94, "PBE0-D3(BJ)": 8.97, "r²SCAN-D4": 9.29, "B2GP-PLYP-D3(BJ)": 9.19, "CCSD(T)": 9.28}, {"member": "TiH(NHMe)3 (X = NHMe, methylamido)", "note": "TiH(NHMe)3⁺ has 1 stretched or broken Ti–H bond (2.68 Å) and 1 new N–H contact at a bonding distance (1.02 Å). So this value isn't comparable with an intact ion's.", "ωB97M-V": 6.19, "PBE0-D3(BJ)": 6.17, "r²SCAN-D4": 6.44, "B2GP-PLYP-D3(BJ)": 6.38, "CCSD(T)": 6.5}], "agreement": {"margin": 0.05, "all methods": {"on_each_member's_sign": {"agree": 5, "disagree": 0}, "on_each_pair's_order": {"agree": 9, "disagree": 0, "too_close_to_tell": 1}}, "PBE0-D3(BJ) against ωB97M-V": {"on_each_member's_sign": {"agree": 5, "disagree": 0}, "on_each_pair's_order": {"agree": 9, "disagree": 0, "too_close_to_tell": 1}, "mean_difference": 0.004, "mean_absolute_difference_as_percent_of_the_mean_size": 0.4, "mean_absolute_difference_in_changes_between_members_as_percent_of_their_mean_size": 2.3}, "r²SCAN-D4 against ωB97M-V": {"on_each_member's_sign": {"agree": 5, "disagree": 0}, "on_each_pair's_order": {"agree": 9, "disagree": 0, "too_close_to_tell": 1}, "mean_difference": 0.252, "mean_absolute_difference_as_percent_of_the_mean_size": 3.5, "mean_absolute_difference_in_changes_between_members_as_percent_of_their_mean_size": 7.7}, "B2GP-PLYP-D3(BJ) against ωB97M-V": {"on_each_member's_sign": {"agree": 5, "disagree": 0}, "on_each_pair's_order": {"agree": 9, "disagree": 0, "too_close_to_tell": 1}, "mean_difference": 0.194, "mean_absolute_difference_as_percent_of_the_mean_size": 2.7, "mean_absolute_difference_in_changes_between_members_as_percent_of_their_mean_size": 3.7}, "CCSD(T) against ωB97M-V": {"on_each_member's_sign": {"agree": 4, "disagree": 0}, "on_each_pair's_order": {"agree": 6, "disagree": 0}, "mean_difference": 0.287, "mean_absolute_difference_as_percent_of_the_mean_size": 3.8, "mean_absolute_difference_in_changes_between_members_as_percent_of_their_mean_size": 3.8}}}, {"quantity": "the adiabatic electron affinity, in eV", "methods_and_checks": ["Single points in PySCF, in a triple-zeta basis with diffuse functions (quadruple zeta for CCSD(T)), on ωB97X-D3(BJ) structures, with a shared spin–orbit shift and, unless the value is vertical, zero-point energy. A member may never have been made. Each ion has the lowest form that any start reached. Other isomers weren't searched for, and may lie lower. The check that follows covers only the members that are marked as within it. On 36 measured adiabatic electron affinities of transition metals' compounds (mostly oxides and carbonyls, with only two halides), ωB97M-V is off by a mean of 0.20 eV (9.8%), which passes the limit of 12% that was set beforehand, as do its trends."], "members": [{"member": "TiH(iPr)3 (X = iPr, isopropyl)", "ωB97M-V": 0.99, "PBE0-D3(BJ)": 0.84, "r²SCAN-D4": 0.63, "B2GP-PLYP-D3(BJ)": 0.69}, {"member": "TiH(vinyl)3 (X = vinyl, vinyl)", "note": "TiH(vinyl)3 has 3 further Ti–C contacts at a bonding distance (2.35 Å) and 3 further Ti–H contacts at a bonding distance (2.07 Å). TiH(vinyl)3⁻ has 3 stretched or broken Ti–H bonds (3.14, 3.25, 3.31 Å). So this value isn't comparable with an intact ion's.", "ωB97M-V": 1.21, "PBE0-D3(BJ)": 1.02, "r²SCAN-D4": 0.89, "B2GP-PLYP-D3(BJ)": 0.83, "CCSD(T)": 0.95}, {"member": "TiHF3 (X = F)", "ωB97M-V": 1.69, "PBE0-D3(BJ)": 1.55, "r²SCAN-D4": 1.22, "B2GP-PLYP-D3(BJ)": 1.57, "CCSD(T)": 1.58}, {"member": "TiHCl3 (X = Cl)", "ωB97M-V": 2.7, "PBE0-D3(BJ)": 2.51, "r²SCAN-D4": 2.2, "B2GP-PLYP-D3(BJ)": 2.37, "CCSD(T)": 2.4}, {"member": "TiH(NHMe)3 (X = NHMe, methylamido)", "ωB97M-V": 0.47, "PBE0-D3(BJ)": 0.31, "r²SCAN-D4": 0.09, "B2GP-PLYP-D3(BJ)": 0.14, "CCSD(T)": 0.21}], "agreement": {"margin": 0.05, "all methods": {"on_each_member's_sign": {"agree": 5, "disagree": 0}, "on_each_pair's_order": {"agree": 10, "disagree": 0}}, "PBE0-D3(BJ) against ωB97M-V": {"on_each_member's_sign": {"agree": 5, "disagree": 0}, "on_each_pair's_order": {"agree": 10, "disagree": 0}, "mean_difference": -0.166, "mean_absolute_difference_as_percent_of_the_mean_size": 11.8, "mean_absolute_difference_in_changes_between_members_as_percent_of_their_mean_size": 2.7}, "r²SCAN-D4 against ωB97M-V": {"on_each_member's_sign": {"agree": 5, "disagree": 0}, "on_each_pair's_order": {"agree": 10, "disagree": 0}, "mean_difference": -0.406, "mean_absolute_difference_as_percent_of_the_mean_size": 28.8, "mean_absolute_difference_in_changes_between_members_as_percent_of_their_mean_size": 9.1}, "B2GP-PLYP-D3(BJ) against ωB97M-V": {"on_each_member's_sign": {"agree": 5, "disagree": 0}, "on_each_pair's_order": {"agree": 10, "disagree": 0}, "mean_difference": -0.292, "mean_absolute_difference_as_percent_of_the_mean_size": 20.7, "mean_absolute_difference_in_changes_between_members_as_percent_of_their_mean_size": 10.7}, "CCSD(T) against ωB97M-V": {"on_each_member's_sign": {"agree": 4, "disagree": 0}, "on_each_pair's_order": {"agree": 6, "disagree": 0}, "mean_difference": -0.233, "mean_absolute_difference_as_percent_of_the_mean_size": 15.3, "mean_absolute_difference_in_changes_between_members_as_percent_of_their_mean_size": 7.9}}}, {"quantity": "the peak of the total cross section for ionisation by electrons, in Å²", "methods_and_checks": ["The binary-encounter-Bethe (BEB) model, on PySCF's Hartree–Fock orbitals with its threshold moved to DFT's ionisation energy, or on G₀W₀'s levels from ωB97X-D3(BJ). Both have core potentials beyond Ne. On 1 measured peak cross section of a transition metal's compound, BEB on Hartree–Fock's levels is off by 0.30 Å² (2.0%), but that is too few to judge."], "members": [{"member": "TiH(iPr)3 (X = iPr, isopropyl)", "BEB on Hartree–Fock's levels": 28.6, "BEB on G₀W₀'s levels": 32.7}, {"member": "TiH(vinyl)3 (X = vinyl, vinyl)", "note": "TiH(vinyl)3 has 3 further Ti–C contacts at a bonding distance (2.35 Å) and 3 further Ti–H contacts at a bonding distance (2.07 Å).", "BEB on Hartree–Fock's levels": 18.8, "BEB on G₀W₀'s levels": 21.2}, {"member": "TiHF3 (X = F)", "BEB on Hartree–Fock's levels": 5.91, "BEB on G₀W₀'s levels": 7.09}, {"member": "TiHCl3 (X = Cl)", "BEB on Hartree–Fock's levels": 12.1, "BEB on G₀W₀'s levels": 13.7}, {"member": "TiH(NHMe)3 (X = NHMe, methylamido)", "BEB on Hartree–Fock's levels": 20.2, "BEB on G₀W₀'s levels": 22.3}], "agreement": {"BEB on G₀W₀'s levels against BEB on Hartree–Fock's levels": {"on_each_member's_sign": {"agree": 5, "disagree": 0}, "on_each_pair's_order": {"agree": 10, "disagree": 0}, "mean_difference": 2.28, "mean_absolute_difference_as_percent_of_the_mean_size": 13.3, "mean_absolute_difference_in_changes_between_members_as_percent_of_their_mean_size": 12.4}}}, {"quantity": "the mean static electronic polarisability, in Å³", "methods_and_checks": ["ωB97M-V without its VV10 term, in PySCF, with all electrons in x2c-TZVPPall and diffuse functions. The polarisability is the electronic part alone, from the dipole in small static fields. The check that follows covers only the members that are marked as within it. On 16 measured polarisabilities (of hydrides, halides, three metallocenes and OsO4), ωB97M-V is off by a mean of 0.31 Å³ (3.6%), which passes the limit of 6% that was set beforehand, as do its trends."], "members": [{"member": "TiH(iPr)3 (X = iPr, isopropyl)", "ωB97M-V": 23.9}, {"member": "TiH(vinyl)3 (X = vinyl, vinyl)", "note": "TiH(vinyl)3 has 3 further Ti–C contacts at a bonding distance (2.35 Å) and 3 further Ti–H contacts at a bonding distance (2.07 Å).", "ωB97M-V": 16.5}, {"member": "TiHF3 (X = F)", "ωB97M-V": 5.3}, {"member": "TiHCl3 (X = Cl)", "ωB97M-V": 11.9}, {"member": "TiH(NHMe)3 (X = NHMe, methylamido)", "ωB97M-V": 16.4}]}]}